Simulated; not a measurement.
{"material": "Cu(111) on SiO₂(101) (α-cristobalite structure)", "family": "metal films on oxides and halides", "design": {"metal": "Cu(111)", "substrate": "cristobalite-SiO2(101)"}, "interface": "Cu(111) on SiO₂(101) (α-cristobalite structure)", "metal_structure": "fcc", "model": "A clean film on a clean face, at 0 K. It is strained to a common cell with at least six of its atoms to a layer, and never to a smaller one or a multiple of that, even where the two lattices match, so it usually meets the face at many different sites. The work of adhesion is the work to part them, or twice the metal's surface energy if that is less. The contact angle follows from it by the Young–Dupré equation.", "method": "r²SCAN+rVV10 with PAW, in the DFT code. The learned potential PET-MAD searched for the face's reconstruction and the film's placing, and DFT relaxed the lowest that it found, with the ceramic's lower half held and the film's outer layers rigid. There is no dipole correction. The search had left different reconstructions on the slab's top and its underside, and the film was laid on each. The first is the top's, and the second is the underside's, copied to the top. The work is counted from the more stable interface, which is the second, to the lower of the two bare slabs and of the two free films. The structures, the distances and the work before the sides relax are that interface's. The ceramic's surface energy is that of a slab with the lower of those two reconstructions on both sides, by r²SCAN+rVV10, with its own PAW datasets and a smooth cutoff centred on 540 eV. The metal's surface energy is for the film's own strain, by r²SCAN+rVV10, with its own PAW datasets and a smooth cutoff centred on 450 eV. The crystal was strained in the plane as the film is, and its planes' spacing was relaxed. A slab of eight such planes, with one cell in the plane and so no room to reconstruct, was relaxed along its normal, and counted from that crystal. Left free, its planes had moved sideways by under 0.5 Å. With no strain that method gives 1.87 J/m², against 1.85 at 450 eV in the DFT code. Each material's crystal and the ceramic's surface energy were calculated once beforehand, and aren't among this design's timed runs. The crystals are from the DFT code.", "check_against_measurements": {"summary": "The work of adhesion was compared with published wetting, mostly read at second hand (Harding 1970, Ogino 1973, Li 1992, Gladkikh 2015, and others). Nearly all is of liquid drops, whose works were divided by 0.78, the median ratio of the liquids' measured tensions to the calculated surface energies. On 46 pairs, changes were 0.73 J/m² off, against 0.84 for predicting none, but changes of substrate alone were no better than predicting none, and Fe, Co and Ni on silica came out about 1 J/m² too low. So the least change is supported only for a change of metal. A single contact angle, fitted to all pairs, does better, at 0.60. Pairs that reacted in the laboratory were left out, though some are allowed here, such as Ti on MgO. The angle was not scored, and the height and the barrier are unchecked. Three pairs that were found later, on Y₂O₃ and BaTiO₃, were missed by 0.4 to 0.6 J/m², and leave those figures nearly as they are. Only 16 of the listed crystals were compared, so the rest are unchecked, as are films of Sb, Bi and compounds.", "properties": {"work of adhesion": {"bar": "missed, with an error in a change of 0.73 J/m² where at most 0.45 was allowed, and 73% of signs right where 80% were needed", "least_change_taken_as_resolved": "0.8 J/m²"}}, "failed": {"a work of adhesion's change between two substrates": "an error in a change of 0.68 J/m², against a bar of 0.45 and 0.60 for predicting no change"}}, "caution": "Some of these results are doubtful; see the notes after them.", "work_of_adhesion_J_per_m2": null, "work_to_part_J_per_m2": null, "work_to_part_before_sides_relax_J_per_m2": null, "work_to_part_by_PET_MAD_J_per_m2": null, "given_back_as_sides_relax_J_per_m2": null, "contact_angle_degrees": null, "metal_surface_energy_J_per_m2": 1.84, "ceramic_surface_energy_mean_of_both_faces_J_per_m2": 0.78, "first_layer_above_highest_ceramic_atom_angstrom": null, "first_layer_to_nearest_ceramic_atom": null, "in_the_top_angstrom_of_a_cell_of_the_bare_face": "1 O, for the reconstruction under the film", "area_angstrom2": 40.8, "film_principal_strains": [-0.0276, -0.0443], "angle_as_laid_between_film_shortest_in_plane_bond_and_face_shortest_repeat_degrees": 0.0, "k_mesh": [5, 3, 1], "electron_barrier_with_HSE06_edges_eV": null, "ceramic_HSE06_gap_on_its_mesh_eV": 7.63, "barrier_range_over_the_middle_atoms_eV": null, "barrier_definition": "The bulk's HSE06 conduction edge, lined up on the electrostatic potential at the slab's middle atoms, less the slab's r²SCAN+rVV10 Fermi level. The range is the span of those atoms' line-ups. That span is between single sites of a thin, relaxed slab, and isn't the mean's error. In 173 test designs the innermost atoms alone moved the mean by at most about 0.25 eV.", "crystals": ["SiO₂ is indexed in P41212, with a = 4.897 Å, c = 6.746 Å, as DFT relaxed it. It started from the Crystallography Open Database's entry 9009686, which PET-MAD relaxed first."], "structure_relaxed_by_PET_MAD": {"cell_angstrom": [[0.0, 4.897, 0.0], [-8.336, 0.0, 0.0], [0.0, 0.0, 35.103]], "elements": ["O", "O", "Si", "O", "Si", "O", "O", "Si", "O", "Si", "O", "O", "O", "O", "Si", "O", "Si", "O", "O", "Si", "O", "Si", "O", "O", "O", "O", "Si", "O", "Si", "O", "O", "Si", "O", "Si", "O", "O", "O", "O", "Si", "O", "Si", "O", "O", "Si", "O", "Si", "O", "O", "Cu", "Cu", "Cu", "Cu", "Cu", "Cu", "Cu", "Cu", "Cu", "Cu", "Cu", "Cu", "Cu", "Cu", "Cu", "Cu", "Cu", "Cu", "Cu", "Cu", "Cu", "Cu", "Cu", "Cu", "Cu", "Cu", "Cu", "Cu", "Cu", "Cu", "Cu", "Cu"], "positions_angstrom": [[-5.527, 2.805, 5.5], [-7.74, 1.498, 6.55], [-0.417, 0.959, 7.697], [-0.844, 4.324, 7.425], [-4.929, 3.761, 6.72], [-5.401, 0.38, 6.678], [-5.673, 2.808, 7.857], [-6.161, 1.785, 6.639], [-1.748, 1.863, 7.692], [-2.122, 3.423, 7.845], [-3.333, 3.756, 6.838], [-7.99, 1.087, 9.103], [-2.543, 3.732, 9.364], [-5.753, 1.016, 10.438], [-7.338, 0.741, 10.53], [-7.6, 4.087, 10.88], [-2.906, 3.867, 10.928], [-3.278, 0.513, 11.217], [-4.184, 2.96, 11.312], [-4.594, 1.408, 11.488], [-8.035, 1.65, 11.67], [-0.061, 3.191, 11.965], [-1.648, 3.438, 11.833], [-5.129, 1.147, 12.998], [-7.972, 3.578, 13.476], [-3.101, 0.968, 14.678], [-4.686, 0.748, 14.486], [-5.044, 4.098, 14.785], [-0.183, 3.84, 14.967], [-0.578, 0.491, 15.186], [-1.489, 2.946, 15.302], [-1.847, 1.4, 15.58], [-5.487, 1.638, 15.575], [-5.757, 3.189, 15.91], [-7.338, 3.46, 16.002], [-2.193, 1.255, 17.16], [-5.137, 3.537, 17.362], [-1.519, 1.261, 19.727], [-2.687, 0.942, 18.648], [-3.061, 4.283, 18.82], [-6.986, 4.147, 19.87], [-7.528, 0.282, 18.699], [-7.744, 2.745, 19.897], [-8.266, 1.249, 19.814], [-3.972, 1.845, 19.04], [-4.388, 3.379, 18.763], [-5.409, 3.902, 19.925], [-7.631, 0.275, 21.035], [-1.512, 1.453, 23.369], [-7.75, 0.227, 23.162], [-5.656, 1.457, 23.386], [-3.586, 0.224, 23.353], [-1.512, 3.895, 23.376], [-7.751, 2.676, 23.386], [-5.656, 3.888, 23.378], [-3.581, 2.672, 23.352], [-2.175, 2.673, 25.464], [-8.426, 1.435, 25.418], [-6.349, 2.672, 25.468], [-4.263, 1.447, 25.458], [-2.181, 0.224, 25.456], [-8.426, 3.91, 25.422], [-6.362, 0.223, 25.418], [-4.263, 3.898, 25.459], [-2.853, 3.897, 27.547], [-0.77, 2.672, 27.547], [-7.021, 3.897, 27.547], [-4.937, 2.672, 27.547], [-2.853, 1.448, 27.547], [-0.77, 0.224, 27.547], [-7.021, 1.448, 27.547], [-4.937, 0.224, 27.547], [-1.464, 1.448, 29.603], [-7.716, 0.224, 29.603], [-5.632, 1.448, 29.603], [-3.548, 0.224, 29.603], [-1.464, 3.897, 29.603], [-7.716, 2.672, 29.603], [-5.632, 3.897, 29.603], [-3.548, 2.672, 29.603]]}, "structure_relaxed_by_DFT": {"cell_angstrom": [[0.0, 4.897, 0.0], [-8.336, 0.0, 0.0], [0.0, 0.0, 35.103]], "elements": ["O", "O", "Si", "O", "Si", "O", "O", "Si", "O", "Si", "O", "O", "O", "O", "Si", "O", "Si", "O", "O", "Si", "O", "Si", "O", "O", "O", "O", "Si", "O", "Si", "O", "O", "Si", "O", "Si", "O", "O", "O", "O", "Si", "O", "Si", "O", "O", "Si", "O", "Si", "O", "O", "Cu", "Cu", "Cu", "Cu", "Cu", "Cu", "Cu", "Cu", "Cu", "Cu", "Cu", "Cu", "Cu", "Cu", "Cu", "Cu", "Cu", "Cu", "Cu", "Cu", "Cu", "Cu", "Cu", "Cu", "Cu", "Cu", "Cu", "Cu", "Cu", "Cu", "Cu", "Cu"], "positions_angstrom": [[-5.527, 2.805, 5.5], [-7.74, 1.498, 6.55], [-0.417, 0.959, 7.697], [-0.844, 4.324, 7.425], [-4.929, 3.761, 6.72], [-5.401, 0.38, 6.678], [-5.673, 2.808, 7.857], [-6.161, 1.785, 6.639], [-1.748, 1.863, 7.692], [-2.122, 3.423, 7.845], [-3.333, 3.756, 6.838], [-7.99, 1.087, 9.103], [-2.543, 3.732, 9.364], [-5.753, 1.016, 10.438], [-7.338, 0.741, 10.53], [-7.6, 4.087, 10.88], [-2.906, 3.867, 10.928], [-3.278, 0.513, 11.217], [-4.184, 2.96, 11.312], [-4.594, 1.408, 11.488], [-8.035, 1.65, 11.67], [-0.061, 3.191, 11.965], [-1.648, 3.438, 11.833], [-5.147, 1.14, 12.984], [-7.964, 3.577, 13.468], [-3.094, 0.982, 14.614], [-4.683, 0.742, 14.474], [-5.031, 4.089, 14.763], [-0.175, 3.839, 14.965], [-0.578, 0.492, 15.156], [-1.481, 2.944, 15.288], [-1.854, 1.396, 15.554], [-5.482, 1.632, 15.558], [-5.739, 3.186, 15.905], [-7.322, 3.464, 15.987], [-2.239, 1.229, 17.108], [-5.099, 3.532, 17.336], [-1.487, 1.283, 19.644], [-2.682, 0.929, 18.627], [-3.031, 4.262, 18.787], [-6.971, 4.187, 19.827], [-7.485, 0.322, 18.634], [-7.738, 2.789, 19.777], [-8.231, 1.281, 19.759], [-3.974, 1.825, 19.008], [-4.37, 3.369, 18.759], [-5.394, 3.916, 19.89], [-7.615, 0.312, 20.974], [-1.495, 1.458, 23.346], [-7.736, 0.231, 23.245], [-5.641, 1.46, 23.35], [-3.569, 0.227, 23.322], [-1.494, 3.897, 23.339], [-7.734, 2.68, 23.372], [-5.642, 3.892, 23.355], [-3.566, 2.676, 23.315], [-2.171, 2.676, 25.44], [-8.421, 1.443, 25.418], [-6.338, 2.674, 25.445], [-4.252, 1.45, 25.432], [-2.173, 0.226, 25.432], [-8.422, 3.908, 25.419], [-6.345, 0.227, 25.412], [-4.252, 3.899, 25.435], [-2.856, 3.898, 27.524], [-0.772, 2.674, 27.524], [-7.023, 3.898, 27.524], [-4.94, 2.674, 27.524], [-2.856, 1.45, 27.524], [-0.772, 0.225, 27.524], [-7.023, 1.45, 27.524], [-4.94, 0.225, 27.524], [-1.466, 1.45, 29.58], [-7.718, 0.225, 29.58], [-5.634, 1.45, 29.58], [-3.55, 0.225, 29.58], [-1.466, 3.898, 29.58], [-7.718, 2.674, 29.58], [-5.634, 3.898, 29.58], [-3.55, 2.674, 29.58]]}, "notes_on_the_results": {"warnings": ["The face's reconstructions come from short searches, so the film or the bare face may prefer yet another.", "To fit the cell, the film's area is reduced by over 5%. The metal's surface energy is that strained film's. The comparison with measurements used unstrained ones, so it doesn't test this one."], "why_null": "Values of work_of_adhesion_J_per_m2, work_to_part_J_per_m2, work_to_part_before_sides_relax_J_per_m2, work_to_part_by_PET_MAD_J_per_m2, given_back_as_sides_relax_J_per_m2, contact_angle_degrees, first_layer_above_highest_ceramic_atom_angstrom, first_layer_to_nearest_ceramic_atom, electron_barrier_with_HSE06_edges_eV and barrier_range_over_the_middle_atoms_eV that aren't known to be sound are left out."}, "run_times": ["search of a film's placings with PET-MAD (80 atoms): 49 s on 16 vCPUs (AMD EPYC).", "r²SCAN+rVV10 relaxation of a slab, 5 runs (32 to 80 atoms): 27 to 156 s each on 16 vCPUs (AMD EPYC, Intel Xeon).", "r²SCAN+rVV10 single point of a bare slab, 2 runs (48 atoms): 16 to 45 s each on 16 vCPUs (AMD EPYC, Intel Xeon).", "r²SCAN+rVV10 single point of a bare film in the DFT code, 2 runs (32 atoms): 52 to 54 s each on 16 vCPUs (Intel Xeon).", "r²SCAN+rVV10 single point of a joined cell, 2 runs (80 atoms): 39 to 65 s each on 16 vCPUs (AMD EPYC, Intel Xeon).", "r²SCAN+rVV10 single point of a crystal (12 atoms): 40 s on 16 vCPUs (Intel Xeon).", "HSE06 single point of a crystal (12 atoms): 16 s on 16 vCPUs (Intel Xeon).", "search of a film's placings with PET-MAD (80 atoms): 60 s on 16 vCPUs (AMD EPYC).", "r²SCAN+rVV10 relaxation of a joined cell (80 atoms): 300 s on 16 vCPUs (Intel Xeon).", "r²SCAN+rVV10 relaxation of a bare slab, 2 runs (48 atoms): 52 to 56 s each on 16 vCPUs (AMD EPYC, Intel Xeon).", "r²SCAN+rVV10 relaxation of a bare film in the DFT code, 2 runs (32 atoms): 80 to 128 s each on 16 vCPUs (Intel Xeon).", "r²SCAN+rVV10 relaxation of a metal's crystal and slab, 4 runs (8 atoms): 18 to 47 s each on 16 vCPUs (AMD EPYC, Intel Xeon)."]}